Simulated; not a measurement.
{"formula": "V2Rh3Pd3", "space_group": "Pmmm", "property": "electric field gradients and quadrupole couplings", "method": {"name": "r²SCAN", "program": "our DFT code", "known_error": "In our tests on 74 crystals, none a known magnet or with a U, 83 quadrupole couplings lay typically 10% from the measured ones, but small ones can be far off, and in four salts with nearly degenerate d orbitals Fe's Mössbauer splittings were mostly 1.6 to 3 times too large."}, "notes": ["The gradients are for atoms at rest. Vzz is the tensor's principal value of largest size. A coupling is the size of eQVzz/h, for the isotope's tabulated quadrupole moment Q (Stone, IAEA, INDC(NDS)-0833, 2021). A site's number counts its element's sites in the structure's order.", "The gradients are those of the magnetic state, whose order, uneven filling of the orbitals or slight distortion can give a site a gradient or an asymmetry that the structure's symmetry forbids. Where it makes a site's atoms differ, the largest is given. An NQR line leaves out the hyperfine field of that order, which would split it.", "The remaining notes are on the crystal's structure and ground state.", "r²SCAN can give a metal moments that are too large, or that the real one lacks, and can choose the wrong order."], "caution": "Some of these results are doubtful; see the notes after them.", "structure": {"cell": {"a": 3.827, "b": 3.895, "c": 7.508}, "sites": [["V", "2q", 0, 0, 0.2446], ["Rh", "1b", 0.5, 0, 0], ["Rh", "1d", 0.5, 0, 0.5], ["Rh", "1e", 0, 0.5, 0], ["Pd", "1g", 0, 0.5, 0.5], ["Pd", "2t", 0.5, 0.5, 0.2484]], "relaxed_in": "r²SCAN", "starting_structure": "a calculated one from the Alexandria database"}, "values": {"sites": {"V": {"Vzz_1e21_V_per_m2": -0.76, "asymmetry": 0.96, "Vzz_axis": "along b", "isotope": "51V", "quadrupole_coupling_size_MHz": 0.954, "highest_NQR_line_MHz": 0.184}, "Rh1": {"Vzz_1e21_V_per_m2": -3.69, "asymmetry": 0.04}, "Rh2": {"Vzz_1e21_V_per_m2": -4.58, "asymmetry": 0.0}, "Rh3": {"Vzz_1e21_V_per_m2": -2.87, "asymmetry": 0.0}, "Pd1": {"Vzz_1e21_V_per_m2": -4.7, "asymmetry": 0.01, "isotope": "105Pd", "quadrupole_coupling_size_MHz": 75.1, "highest_NQR_line_MHz": 22.5}, "Pd2": {"Vzz_1e21_V_per_m2": -3.58, "asymmetry": 0.02, "isotope": "105Pd", "quadrupole_coupling_size_MHz": 57.1, "highest_NQR_line_MHz": 17.1}}}, "ground_state": {"method": "r²SCAN", "program": "our DFT code", "energy_above_hull_meV_per_atom": 76, "magnetic_order": "ferrimagnetic"}, "notes_on_the_results": {"notes": ["By Löwdin's projections, V's d orbitals hold 3.73 electrons, and dxy + dx²−y² − (dxz + dyz)/2 − dz² is −0.06, with z along the axis of Vzz. These counts move charge from anions to cations, so they compare only between sites with like neighbours, and to about 0.03 electron. A positive imbalance makes Vzz more positive, but uneven p orbitals, which aren't counted, often outweigh it.", "The gradient at Pd1 and Pd2 is what is left of large parts that cancel. In our repeats of gradients over 0.3 × 10²¹ V/m² that passed our other checks, our DFT code's and VASP's sizes differed by over a quarter at 3 of 36 sites of Pd and 12 of 55 of Pt.", "At Rh1, Rh2, Rh3, Pd1 and Pd2, a coarser mesh of k-points may change the gradient by up to a quarter, or by 0.04 × 10²¹ V/m² where it is small.", "Where the asymmetry is near 1, Vzz's sign and axis say little."]}, "run_times": {"this_property": ["Our DFT code, r²SCAN single point with electric field gradients, 2 runs (8 atoms, spin-polarised): 76 s (1,584 k-points) and 1.9 min (3,564 k-points) on 16 vCPUs (AMD EPYC).", "Our DFT code, r²SCAN single point (8 atoms, 800 k-points, spin-polarised): 89 s on 16 vCPUs (Intel Xeon).", "Together these used 74 vCPU-minutes."]}}